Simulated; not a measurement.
{"formula": "Ca2ZnO3", "space_group": "Cmc2_1", "property": "point defect", "of": {"defect": "interstitial H"}, "method": {"name": "r²SCAN supercell at one k-point, searched from several starting structures in PBEsol, corrected for its size, and set against HSE06's band edges", "program": "VASP 6.6.1, with our DFT code for the band edges and the permittivity, and pydefect 0.10.1 for the correction", "known_error": "Hydrogen's levels were 0.07 eV from measured ones on average in eight semiconductors, though in wide gaps it came out deep where a shallow state is also seen; formation energies were 0.5 eV off for Schottky and Frenkel pairs, nearly all in halides, and a like calculation of neutral oxygen vacancies was 0.8 eV off."}, "notes": ["Charges from +1 to −1 were calculated, in a supercell of 72 atoms whose images lie 9.7 Å apart. There, at one mean-value k-point, away from Γ, VASP relaxed twelve defect structures with PBEsol, and then, with r²SCAN, the best at each charge that the defect held. A relaxation stops, often at its first step in the second functional, once it is predicted to gain under 4 meV more in the first or 8 meV in the second, and that gain is counted. One that runs out of steps may have up to 50 meV left. The size correction (after Kumagai and Oba) uses a static permittivity of 7.1 to 13.7 by axis.", "Only its likeliest places were calculated, so a lower one may have been missed. Only the nearest neighbours are listed, so longer bonds may be left out. HSE06 often makes so wide a gap too narrow, by a few tenths of an eV or, in the widest, by over 2 eV, so levels may lie further from one edge or both than is given, and one just inside the true gap may be missed. The edges' error also passes into the formation energies of charged states, and of those with a shallow or localised carrier.", "The remaining notes are on the crystal's structure and ground state.", "The gap in r²SCAN is typically 20 to 30% too narrow, by our tests."], "caution": "Some of these results are doubtful; see the notes after them.", "values": {"host_band_gap_eV": 4.07, "stable_charges": [1, -1], "transition_levels": [{"charges": "+1/-1", "above_valence_band_eV": 3.27, "below_conduction_band_eV": 0.8}], "formation_energy_with_fermi_level_at_valence_band_top_eV": {"+1": -1.66, "-1": 4.88}, "formation_energy_with_fermi_level_in_mid_gap_eV": 0.38, "growth_for_these_energies": {"favours_the_defect": "most", "chemical_potentials_from_elements_at_0_K_eV": {"H": -0.71}, "in_equilibrium_with": ["H₂ gas at 1000 K and 1 bar"]}}, "structure": {"cell": {"a": 11.246, "b": 6.483, "c": 4.83}, "sites": [["Ca", "8b", 0.1601, 0.1772, 0], ["Zn", "4a", 0, 0.3382, 0.4701], ["O", "4a", 0, 0.3683, 0.051], ["O", "8b", 0.1536, 0.1766, 0.5095]], "relaxed_in": "r²SCAN", "starting_structure": "a calculated one from the Alexandria database"}, "ground_state": {"method": "r²SCAN", "program": "our DFT code", "energy_above_hull_meV_per_atom": 100, "magnetic_order": "none"}, "notes_on_the_results": {"notes": ["Aligned by the mean electrostatic potential, HSE06's valence-band top lies 0.79 eV below r²SCAN's, and its conduction-band bottom 0.32 eV above r²SCAN's, whose gap is 2.96 eV with the supercell's settings. Unless it is said below, a deep level stays put while those edges move, so its depth changes by that edge's shift.", "The level (+1/−1) takes more than one electron at once (negative U), and there the charge 0 lies 0.73 eV higher by a hydrogen-like estimate.", "At a charge of +1, it has 1 O at 1.01 Å. At a charge of −1, it has 4 Ca at 2.31 to 2.38 Å, 2 Zn at 2.41 to 2.46 Å and 6 O at 2.53 to 2.82 Å.", "H₂ is taken as no richer than at 1000 K and 1 bar, and all else is at 0 K. Steam and hydrogen's other gaseous compounds are counted only as solids at 0 K, so in a crystal that hydrogen reduces easily the true formation energy is higher. With the Fermi level less than 1.66 eV above the valence-band top its energy is below zero, so it would form until it had pushed the Fermi level back.", "Another form of this crystal is 2 meV per atom lower, so this one may be unstable to a distortion that this supercell can't hold."]}, "run_times": {"this_property": ["Our DFT code, r²SCAN single point (12 atoms, 48 k-points): 9 s on 4 vCPUs (AMD EPYC).", "Our DFT code, HSE06 single point with band energies (12 atoms, 48 k-points, bands at 1 k-point): 50 s on 16 vCPUs (AMD EPYC).", "Our DFT code, r²SCAN single point with band energies (12 atoms, 150 k-points, bands at 4 k-points): 14 s on 4 vCPUs (AMD EPYC).", "Our DFT code, r²SCAN DFPT Γ-point phonons, permittivity and Born charges with their ground state (12 atoms, 48 k-points, further k-points of its own for the field's response): 32 s on 16 vCPUs (AMD EPYC).", "pydefect, finite-size charge corrections, 12 runs: 2 to 3 s each on 4 vCPUs (AMD EPYC), summing to 28 s.", "Its runs, timed or not, include those on the perfect crystal, and any on an element, but not those behind its hull of competing phases."]}}